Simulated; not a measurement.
{"formula": "Ag3TaTe4", "space_group": "P-43m", "property": "surface energy and band edges", "of": {"face": "(1 1 1)", "terminations": ["Ta, with 4 Te at 0.92 Å beneath it as cut", "3 Ag, with 4 Te at 0.92 Å beneath it as cut"]}, "method": {"name": "r²SCAN+rVV10 on a slab, with HSE06 for the band edges that are marked so", "program": "dft", "known_error": "In our tests on ten faces, ionisation energies were on average 0.4 eV off in HSE06 and 0.8 in r²SCAN, and up to 1.1 and 1.7 too low (MgO), and seven faces' affinities 0.3 and 0.4 eV off on average, and up to 0.9 and 1.2; the surface energy is untested."}, "notes": ["The band edges given are the crystal's own.", "The surface stress is rough: in our test on one face of a metal, it went from 0.8 to 1.9 N/m with the mesh and the thickness.", "The slab's two sides differ, so its energy and stress are their means, and any pair of numbers is in the order of the terminations.", "The slab is bare and stoichiometric. A learned potential (PET-OMat) chose its cut and starting positions, from which r²SCAN+rVV10 relaxed it, with its middle held. A reconstruction may have been missed.", "The remaining notes are on the crystal's structure and ground state.", "r²SCAN+rVV10 puts Cu's and Ag's filled d levels too high, so such a compound's gap is typically 0.6 to 1.1 eV too narrow, and can close.", "With spin–orbit coupling a gap in r²SCAN+rVV10 is usually too narrow, so it needn't be nearer the real one than the gap without."], "caution": "Some of these results are doubtful; see the notes after them.", "values": {"mean_surface_energy_J_per_m2": 0.6, "ionisation_energy_eV": [4.56, 5.84], "electron_affinity_eV": [3.14, 4.42], "ionisation_energy_hse06_eV": [4.53, 6.27], "electron_affinity_hse06_eV": [2.63, 4.37], "work_function_eV": [4.53, 5.81], "mean_tensile_surface_stress_averaged_over_directions_N_per_m": 0.2, "outer_atoms_move_out_from_slab_middle_A": [{"Ta": -0.21}, {"Ag": -0.53}]}, "structure": {"cell": {"a": 6.353}, "sites": [["Ag", "3c", 0, 0.5, 0.5], ["Ta", "1b", 0.5, 0.5, 0.5], ["Te", "4e", 0.2548, 0.2548, 0.2548]], "relaxed_in": "r²SCAN+rVV10", "starting_structure": "a calculated one from the Alexandria database", "slab": {"atoms": 40, "thickness_A": 18.3, "surface_cell": {"a": 8.98, "b": 8.98, "gamma": 60.0}}}, "ground_state": {"method": "r²SCAN+rVV10", "program": "dft", "energy_above_hull_meV_per_atom": 0, "magnetic_order": "none"}, "notes_on_the_results": {"notes": ["Relaxing moves Te atoms by up to 1.6 Å, so the values are of a face that has rearranged, and may no longer end as it was cut.", "The slab has next to no gap, because its faces have states of their own or charge passes between them. Moments or a larger reconstruction could open a gap and lower the energy.", "HSE06 was run on a mesh that is coarse for a slab with no gap, so its band edges are less sure.", "The cut breaks 4.3 Ag–Te (2.73 Å) and 1.4 Ta–Te (2.70 Å) bonds per nm², besides 4.3 Ag–Ta (3.18 Å) contacts, for the two new faces together.", "The values leave out spin–orbit coupling, which takes the crystal's gap from 1.43 to 1.31 eV, and can move both band edges."]}, "run_times": {"this_property": ["The learned potential PET-OMat, first guess at the structure, which DFT may not use (8 atoms): 8 s on 4 vCPUs (Intel Xeon).", "The learned potential PET-OMat, screening and relaxations of candidate slabs, 3 runs (at most 128 atoms): from 35 s (1 face) to 3.7 min (8 faces) on 16 vCPUs, summing to 5.2 min.", "r²SCAN+rVV10 single point, 10 runs (cell with vacuum): from 18 s (32 atoms, 9 k-points) to 62 s (24 atoms, 81 k-points) on 16 vCPUs (AMD EPYC), summing to 6.4 min.", "r²SCAN+rVV10 single point, 9 runs: from 8 s (8 atoms, 4×4×4 k-mesh) to 1.9 min (8 atoms, 882 k-points) on 4 vCPUs (AMD EPYC), summing to 5.1 min.", "r²SCAN+rVV10 relaxation in a fixed cell, 7 runs (cell with vacuum): from 20 s (24 atoms, 4 k-points, 6 steps) to 50 s (40 atoms, 25 k-points, 4 steps) on 16 vCPUs (AMD EPYC), summing to 4.0 min.", "r²SCAN+rVV10 single point with band energies, 3 runs (cell with vacuum): from 60 s (48 atoms, 9 k-points, bands at 10 k-points) to 99 s (40 atoms, 12 k-points, bands at 20 k-points) on 16 vCPUs (AMD EPYC), summing to 3.7 min.", "r²SCAN+rVV10 single point with band energies, 2 runs (8 atoms, bands at 1 k-point): 8 s (54 k-points) and 8 s (32 k-points) on 4 vCPUs (AMD EPYC).", "HSE06 single point with band energies (8 atoms, 54 k-points, bands at 2 k-points): 20 s on 16 vCPUs (AMD EPYC).", "HSE06 single point, 3 runs (cell with vacuum): from 56 s (24 atoms, 4 k-points) to 2.0 min (24 atoms, 9 k-points) on 16 vCPUs (AMD EPYC), summing to 4.1 min.", "Together these used 6.7 vCPU-hours.", "These runs were for 4 cuts of its faces together."]}}